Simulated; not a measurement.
{"formula": "PbNiMo2O8", "space_group": "P-3m1", "property": "refractive index and optical absorption", "method": {"name": "r²SCAN+U by independent particles, moved to HSE06's gap, without excitons, local fields, phonons or spin–orbit coupling", "program": "dft", "known_error": "We have no test on magnets, and in our tests on 54 other crystals with direct gaps over 1.2 eV, it missed the refractive index measured below the gap by 3% on average."}, "notes": ["In a magnet one shift for all transitions is crude, and those within an ion's own shell, which colour many such crystals, are missing. If p, d or f levels of Pb form a band edge, spin–orbit coupling mixes them, which can shrink the spread between polarisations.", "Spin–orbit coupling, which is left out, narrows the band gap by an estimated 0.40 eV, and may move the onsets by as much.", "The onsets share the error of HSE06's gap. In our tests on 44 magnetic insulators of 3d metals, HSE06 missed the measured gap, mostly an edge of absorption, by 0.7 eV on average, and was usually too wide.", "Coordinates of k are in the reciprocal axes of the conventional cell.", "The remaining notes are on the crystal's structure and ground state.", "In our tests on oxides of divalent Mn or Ni, the gap in r²SCAN with a U was mostly too narrow, by up to 1.8 eV.", "With spin–orbit coupling a gap in r²SCAN+U is usually too narrow, so it needn't be nearer the real one than the gap without.", "r²SCAN+U can choose the wrong magnetic order, or give one to a crystal that really has none."], "caution": "The crystal's structure or ground state is in some doubt; see the notes after the results.", "structure": {"cell": {"a": 5.724, "c": 6.632}, "sites": [["Pb", "1a", 0, 0, 0], ["Ni", "1b", 0, 0, 0.5], ["Mo", "2d", "1/3", "2/3", 0.2326], ["O", "2d", "1/3", "2/3", 0.9709], ["O", "6i", 0.1616, 0.8384, 0.3105]], "relaxed_in": "r²SCAN+U (U = 2.4 eV on Ni and 2.7 eV on Mo)", "starting_structure": "a calculated one from the Alexandria database"}, "values": {"refractive_index_at_long_wavelengths": 2.06, "electronic_permittivity": 4.26, "refractive_index_at_589_nm": 2.13, "refractive_index_at_589_nm_by_polarisation": {"across c": 2.14, "along c": 2.11}, "birefringence_at_long_wavelengths": 0.017, "birefringence_at_589_nm": 0.032, "abbe_number": 24, "onset_of_direct_absorption_at_1_per_μm_eV": 4.52, "onset_above_band_gap_eV": 0.05, "onset_of_direct_absorption_at_10_per_μm_eV": 4.74, "direct_absorption_at_589_nm_per_μm": 0, "efficiency_of_an_ideal_solar_cell_0.5_μm_thick_by_direct_absorption_percent": 0.0}, "ground_state": {"method": "r²SCAN+U", "program": "dft", "energy_above_hull_meV_per_atom": 53, "magnetic_order": "ferromagnetic", "kind_of_order_is_decided_in_this_method": false}, "notes_on_the_results": {"notes": ["Every transition is moved up by 0.75 eV, which makes the least direct gap 4.52 eV, as in HSE06. The band gap in HSE06 is 4.47 eV, and without phonons nothing is absorbed between the two.", "The transition across r²SCAN+U's least direct gap, at a point near k = (0, 0, 0.19), is allowed: its Kane energy 2|p|²/m is 1.35 eV, as a mean over polarisations (2.0 across c and 0.00 along c). That is summed over the 2 transitions within about 0.03 eV of the lowest.", "Some polarisation reaches 1 per μm at 4.52 eV, and at 4.97 eV all of them do, a spread of 0.45 eV. By axis, it is first reached at 4.52 eV across c and 4.97 eV along c.", "Up to 12 eV, the mean ε₂, smoothed by 0.1 eV, has peaks of 5.4 at 6.5 eV and 7.0 at 7.7 eV.", "The remaining notes are on the crystal's structure and ground state.", "The magnetic order is undecided, since the lowest states are too close to rank with confidence.", "The gap depends on the order: in r²SCAN+U and on the same k-points, another state, with opposed spins and no net moment, has a gap that is 0.09 eV wider."]}, "run_times": {"this_property": ["HSE06 single point with band energies (12 atoms, 36 k-points, bands at 4 k-points, spin-polarised): 45 s on 16 vCPUs (Intel Xeon).", "r²SCAN+U single point with independent-particle optics (12 atoms, 288 k-points, 110 bands, k·p interpolation between the k-points, spin-polarised): 2.0 min on 4 vCPUs (Intel Xeon).", "r²SCAN+U single point with independent-particle optics (12 atoms, 288 k-points, 1 k-point for the optics, 38 empty bands, spin-polarised): 1.7 min on 4 vCPUs (Intel Xeon).", "Together these used 27 vCPU-minutes."]}}